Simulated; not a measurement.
{"formula": "NbO(PO4)", "space_group": "Pnma", "property": "Bader charges", "method": {"name": "r²SCAN, with Bader's analysis of the density", "program": "our DFT code", "known_error": "In our tests on over 100 crystals, our DFT code's and VASP's mean charges of an element differed by 0.01 e in the median, and by about 0.3 e at most, in perchlorates, where our DFT code's match a calculation with all the electrons."}, "notes": ["Sites are numbered by element in the order of the structure's list, and are given only where an element's atoms differ by 0.05 e or more.", "A Bader charge is not an oxidation state: in a salt it's usually smaller, and in an alloy it also counts how the atoms share the space.", "Our own script averages the atoms' charges, and gives any maximum of the density on a bond between two like atoms of a non-metal or metalloid to those atoms.", "The remaining notes are on the crystal's structure and ground state.", "The gap in r²SCAN is typically 20 to 30% too narrow, by our tests."], "structure": {"cell": {"a": 11.337, "b": 5.373, "c": 6.725}, "sites": [["Nb", "4c", 0.0624, 0.25, 0.1679], ["P", "4c", 0.3461, 0.25, 0.9726], ["O", "4a", 0, 0, 0], ["O", "4c", 0.2148, 0.25, 0.0286], ["O", "4c", 0.4179, 0.25, 0.1659], ["O", "8d", 0.1273, 0.5158, 0.3537]], "relaxed_in": "r²SCAN", "starting_structure": "a measured one from the Crystallography Open Database"}, "values": {"mean_charges_e": {"Nb": 3.02, "P": 3.93, "O": -1.39}, "charges_of_unlike_sites_e": {"O1": -1.1, "O2": -1.44, "O3": -1.45, "O4": -1.48}, "mean_basin_volumes_Å3": {"Nb": 8.9, "P": 2.8, "O": 16.5}}, "ground_state": {"method": "r²SCAN", "program": "our DFT code", "energy_above_hull_meV_per_atom": 0, "magnetic_order": "none"}, "notes_on_the_results": {"notes": ["The basins leave out 8% of the cell, where the density is under 0.001 electrons per bohr³."]}, "run_times": {"this_property": ["Our DFT code, r²SCAN single point with Bader charges (28 atoms, 108 k-points): 25 s on 16 vCPUs (AMD EPYC)."]}}